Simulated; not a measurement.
{"formula": "ZnFe2O4", "space_group": "Fd-3m", "property": "surface energy and band edges", "of": {"face": "(1 0 0)", "termination": "half a plane of Fe, with 2 O at 0.08 Å beneath it as cut"}, "method": {"name": "r²SCAN+U (U = 2.5 eV on Fe) on a slab, with HSE06 for the band edges that are marked so", "program": "dft"}, "notes": ["The cut leaves half of one plane on each side, and a face that ends in a whole plane can have very different values.", "With a U, the d or f electrons at a face may have several states, and no other was sought.", "The slab is bare and stoichiometric. A learned potential (PET-OMat) chose its cut and starting positions, from which r²SCAN+U relaxed it, with its middle held.", "The remaining notes are on the crystal's structure and ground state.", "In our tests on oxides, the gap in r²SCAN with a U missed measured ones by 0.5 eV on average, and was about as often too wide as too narrow.", "r²SCAN+U can choose the wrong magnetic order, or give one to a crystal that really has none."], "caution": "Some of these results are doubtful; see the notes after them.", "structure": {"origin_choice": 2, "cell": {"a": 8.449}, "sites": [["Zn", "8a", 0.125, 0.125, 0.125], ["Fe", "16d", 0.5, 0.5, 0.5], ["O", "32e", 0.26, 0.26, 0.26]], "relaxed_in": "r²SCAN+U (U = 2.5 eV on Fe)", "starting_structure": "a measured one from the Crystallography Open Database", "slab": {"atoms": 84, "thickness_A": 25.4, "surface_cell": {"a": 5.97, "b": 5.97, "gamma": 90.0}}}, "values": {"surface_energy_J_per_m2": null, "ionisation_energy_eV": null, "electron_affinity_eV": null}, "ground_state": {"method": "r²SCAN+U", "program": "dft", "energy_above_hull_meV_per_atom": 0, "magnetic_order": "antiferromagnetic"}, "notes_on_the_results": {"notes": ["The slab, or the cell that it's set against, may not have kept the crystal's state of spins and orbitals, since the slab has under a quarter of that cell's gap. So its figures are unreliable, and none is given as a value.", "The cut breaks 16.8 Fe–O (2.03 Å) and 11.2 Zn–O (1.97 to 1.98 Å) bonds per nm², for the two new faces together."], "on_the_method": {"known_error": "None applies, since it gives no value."}}, "run_times": {"this_property": ["The learned potential PET-OMat, first guess at the structure, which DFT may not use (28 atoms): 14 s on 4 vCPUs (AMD EPYC).", "The learned potential PET-OMat, screening and relaxations of candidate slabs, 5 runs: from 61 s (at most 96 atoms, 1 face) to 3.8 min (at most 96 atoms, 5 faces) on 16 vCPUs, summing to 12 min.", "r²SCAN+U single point, 12 runs (spin-polarised): from 32 s (56 atoms, 6 k-points, cell with vacuum) to 12 min (84 atoms, 60 k-points, cell with vacuum) on 16 vCPUs (AMD EPYC), summing to 51 min.", "r²SCAN+U single point, 2 runs (28 atoms, spin-polarised): 28 s (48 k-points) and 37 s (40 k-points) on 4 vCPUs (AMD EPYC).", "r²SCAN+U single point, 2 runs (140 atoms, 60 k-points, spin-polarised, cell with vacuum): 14 to 15 min each on 32 vCPUs (AMD EPYC).", "r²SCAN+U single point (28 atoms, 800 k-points, spin-polarised): 5 s on one H100 GPU.", "r²SCAN+U single point (28 atoms, 60 k-points, spin-polarised): 30 s on 4 vCPUs (Intel Xeon 6975P-C).", "r²SCAN+U relaxation in a fixed cell, 7 runs (spin-polarised, cell with vacuum): from 51 s (56 atoms, 6 k-points, 6 steps) to 12 min (84 atoms, 49 k-points, 5 steps) on 16 vCPUs (AMD EPYC), summing to 31 min.", "r²SCAN+U relaxation in a fixed cell (140 atoms, 28 k-points, spin-polarised, cell with vacuum, 4 steps): 9.4 min on 32 vCPUs (AMD EPYC).", "HSE06 single point with band energies (28 atoms, 32 k-points, bands at 2 k-points, spin-polarised): 3.0 min on 16 vCPUs (Intel Xeon).", "r²SCAN+U single point with band energies (28 atoms, 32 k-points, bands at 1 k-point, spin-polarised): 22 s on 4 vCPUs (AMD EPYC).", "r²SCAN+U single point with band energies (84 atoms, 12 k-points, bands at 22 k-points, spin-polarised, cell with vacuum): 3.7 min on 16 vCPUs (AMD EPYC).", "HSE06 single point (84 atoms, 8 k-points, spin-polarised, cell with vacuum): 10 min on 32 vCPUs (AMD EPYC).", "HSE06 single point, 2 runs (56 atoms, spin-polarised, cell with vacuum): 4.0 min (6 k-points) and 12 min (16 k-points) on 16 vCPUs (AMD EPYC).", "Together these used 57 vCPU-hours and 5 s of an H100.", "These runs were for 5 cuts of its faces together."]}}